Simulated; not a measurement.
{"material": "amorphous SiO₂/largely crystalline HfO₂ with an oxide layer of 75% Ga and 25% Sm", "family": "dipole layers between amorphous silica and largely crystalline hafnia", "design": {"dopant": "Ga", "codopant": "Sm", "share": 25}, "added_cations_1e14_per_cm2": {"Ga": 5.44, "Sm": 1.81}, "method": "Learned potentials made this structure. NEP89 quenched the two films, and PET-MAD relaxed them, and then, with every mass set to 25 u, melted the middle of the stack at 5000 K, held it at 3200 K for 4.5 ps, cooled it to 1400 K in 9 ps and then to 100 K, and relaxed it. r²SCAN in our DFT code at 500 eV (PAW, Γ point, dipole correction) then relaxed it for up to 12 steps, towards 0.12 eV/Å. Atoms tagged 0 stayed where the potentials put them, and those tagged 2 moved as one body. The undoped stacks' and crystalline oxides' values were calculated beforehand in our DFT code, with the same PAW files. A threshold shift is the vacuum step of a blank, which is the same stack with a layer of HfO₂, less this stack's. The learned potential is poor for open 4f shells, so it melted Y in place of Sm, and only the DFT relaxation tells the two apart. There Sm is trivalent, with its 4f electrons held in the core, so their levels are left out of the gap.", "check_against_measurements": "This method missed its check: for six elements, differences between mean shifts were 0.32 V off, where 0.25 was allowed and predicting no change gives 0.44. That supports a large change's direction, and not its size. The other quantities are unchecked. No measured shift was compared for Ga. No measured shift was compared for Sm.", "limits": "There is no silicon channel, gate metal or fixed charge, and the layer was put at the interface by hand. The potentials have no explicit long-range electrostatics. PET-MAD's energies favour large dipoles more than r²SCAN's do, so it probably exaggerates differences between layers. The slab's free faces can set its gap. The melt's height is fixed by an assumed volume for each oxide, which the added thickness mostly repeats.", "note": "This is one small glass. Its step scatters from glass to glass by 0.6 to 1.2 V, depending on the layer, so only the mean of many is a prediction. A state's shares are as our DFT code divides it among the atoms, and another division would give other shares.", "caution": "Some of these results are doubtful; see the notes after them.", "zero_of_the_shifts": "The blank only adds HfO₂ to HfO₂, which should shift nothing, yet its vacuum step lies 0.26 ± 0.05 V from that of the stack with no layer, for an unknown cause. So the zero of these shifts is unsure by about that much, and those from the blank were mostly more negative than the measured ones. This layer's mean shift is negative from the blank and positive from the stack with no layer, so the calculation doesn't show which way it moves a threshold.", "threshold_shift_of_all_cells_V": {"mean": -0.118, "standard_error": 0.086, "cells": 127, "mean_from_the_stack_with_no_layer": 0.145}, "r2SCAN": {"vacuum_step_hafnia_less_silica_eV": -2.073, "slab_gap_eV": 3.394, "highest_filled_state_shares": {"O": 0.96, "Si": 0.03, "Hf": 0.01, "Sm": 0.0, "Ga": 0.0}, "lowest_empty_state_shares": {"O": 0.41, "Si": 0.0, "Hf": 0.54, "Sm": 0.01, "Ga": 0.04}, "threshold_shift_V": 0.488, "largest_force_left_eV_per_angstrom": 0.07, "dopants": {"Ga": {"effective_coordination_number": 3.84, "oxygen_bond_angstrom": 1.862, "share_of_its_oxygens_on_Si": 0.38, "share_of_its_oxygens_on_Hf": 0.62}, "Sm": {"effective_coordination_number": 5.39, "oxygen_bond_angstrom": 2.41, "share_of_its_oxygens_on_Si": 0.46, "share_of_its_oxygens_on_Hf": 0.77}}, "Si_O_Si_bridges": 41, "oxygens_on_one_Si": 14, "O_O_bonds": 0}, "structure_from_the_learned_potentials": {"cell_angstrom": [10.5, 10.5, 29.0], "elements": "O O Si O O O O Si O O O Si O O O Si O Si Si O O O O O O O Si O Si Si O O O Si O O Si O Si O Si O O O O Si O O Si O Si O O O O Si O O Si O O Si Si O O Si Si O Si Si O O O Hf O Hf O Hf Hf Hf Hf Hf O O O O O Hf O O O O O O O Hf O Hf O Hf O Hf O O Hf O Hf O Hf O O O Hf O O O O Hf O O O O O Hf O Hf Hf O O O Hf O Hf O O O O Hf O Hf O O O O O O Sm O O O Ga O O Ga O Sm Ga O Ga O Ga O Ga O", "tags": "01110110011110011111010011011001010100000110011000001100011110110000110111122212122222121112121122212221112212111122212212121121121111112222212111111111111111111111", "positions_angstrom": [[8.967, 6.445, 8.377], [8.54, 6.938, 13.004], [0.897, 2.091, 10.96], [4.944, 6.653, 10.024], [9.405, 0.626, 8.263], [0.077, 4.826, 12.799], [9.198, 4.846, 10.513], [9.169, 3.607, 6.508], [5.308, 5.463, 5.549], [7.058, 6.322, 15.901], [7.199, 9.176, 12.444], [7.399, 7.578, 12.092], [3.56, 7.865, 11.872], [7.286, 8.563, 8.141], [1.901, 3.538, 7.79], [0.869, 8.945, 14.8], [8.96, 0.022, 11.02], [2.053, 4.379, 9.114], [9.82, 10.404, 9.662], [2.815, 9.466, 9.878], [4.008, 9.13, 7.63], [5.976, 2.962, 14.325], [6.119, 5.39, 7.982], [0.86, 5.498, 9.05], [4.353, 10.441, 11.689], [7.698, 1.104, 13.218], [3.455, 10.267, 8.625], [8.118, 3.726, 12.881], [3.11, 9.382, 11.493], [6.698, 5.622, 6.43], [3.082, 10.198, 5.468], [0.669, 0.763, 10.075], [2.336, 0.606, 7.801], [7.613, 0.142, 11.895], [7.866, 4.524, 6.083], [1.943, 2.026, 12.194], [9.377, 0.523, 6.636], [7.292, 7.122, 6.074], [1.704, 3.716, 6.187], [3.676, 7.601, 5.334], [1.979, 0.696, 6.206], [1.914, 9.913, 12.392], [5.964, 6.828, 12.362], [3.804, 6.419, 7.514], [4.608, 0.813, 9.148], [4.625, 2.248, 14.876], [6.613, 0.82, 10.834], [8.884, 2.026, 6.184], [8.414, 7.812, 9.051], [9.402, 3.874, 8.093], [4.685, 5.792, 8.705], [0.396, 0.261, 6.059], [1.69, 3.36, 10.295], [3.396, 2.796, 13.904], [2.661, 4.949, 5.624], [9.754, 5.168, 8.998], [0.123, 4.007, 5.826], [9.966, 2.579, 11.506], [7.543, 2.595, 13.923], [3.624, 4.68, 9.279], [7.769, 7.506, 10.496], [7.172, 8.71, 6.507], [9.436, 4.058, 11.943], [4.703, 2.557, 11.155], [8.358, 9.813, 6.138], [4.127, 9.036, 6.013], [3.829, 6.07, 5.931], [2.122, 2.226, 5.631], [4.525, 6.581, 11.623], [5.028, 1.057, 10.717], [5.762, 9.239, 5.841], [9.728, 8.811, 9.266], [0.293, 4.54, 19.981], [7.491, 3.31, 18.439], [9.259, 2.242, 18.012], [3.874, 9.49, 22.131], [0.372, 5.608, 23.611], [2.121, 1.653, 23.234], [3.774, 8.481, 18.182], [7.369, 4.246, 22.141], [5.667, 6.06, 19.622], [2.122, 6.905, 23.239], [9.112, 5.656, 21.659], [7.374, 8.054, 23.666], [9.11, 0.405, 21.648], [0.372, 8.051, 23.662], [2.077, 7.26, 17.89], [0.372, 4.242, 22.136], [7.292, 9.812, 19.837], [0.605, 1.784, 19.559], [3.81, 7.062, 19.696], [5.625, 8.375, 21.85], [7.308, 9.627, 16.261], [2.121, 5.655, 21.656], [2.13, 9.813, 18.047], [0.422, 8.535, 18.192], [7.369, 2.801, 23.664], [7.371, 9.492, 22.131], [9.118, 3.129, 21.847], [9.098, 6.021, 19.595], [9.121, 8.375, 21.847], [0.371, 9.491, 22.132], [7.366, 0.359, 23.605], [1.796, 4.135, 17.84], [7.42, 8.682, 18.155], [0.946, 2.128, 15.276], [9.117, 1.655, 23.233], [5.62, 3.129, 21.85], [2.213, 0.563, 19.599], [5.623, 5.658, 21.657], [3.916, 9.789, 19.993], [10.479, 10.278, 14.197], [1.775, 0.807, 13.916], [8.965, 4.783, 17.936], [3.873, 0.356, 23.604], [2.123, 3.126, 21.844], [0.372, 2.799, 23.657], [9.235, 0.747, 19.568], [5.619, 0.406, 21.646], [3.872, 8.05, 23.661], [7.47, 4.52, 20.072], [2.122, 8.376, 21.847], [5.699, 7.455, 18.093], [5.623, 6.905, 23.244], [3.802, 2.676, 16.236], [4.221, 3.607, 17.955], [5.62, 1.652, 23.234], [4.488, 8.224, 16.102], [3.717, 1.842, 19.235], [0.364, 0.358, 23.604], [5.572, 0.775, 19.445], [7.443, 1.802, 19.809], [2.101, 5.851, 19.413], [9.207, 10.004, 18.019], [0.351, 9.764, 19.99], [0.366, 7.038, 19.681], [7.368, 5.609, 23.621], [9.12, 6.906, 23.243], [3.868, 2.798, 23.663], [3.872, 4.242, 22.138], [2.119, 0.403, 21.651], [3.84, 4.559, 19.836], [3.872, 5.608, 23.613], [5.325, 10.018, 17.888], [2.276, 9.736, 15.037], [0.097, 8.8, 16.225], [1.823, 3.999, 15.514], [3.944, 5.29, 16.628], [7.42, 7.12, 19.823], [0.867, 7.614, 13.934], [3.452, 3.407, 12.086], [9.033, 7.379, 17.85], [5.945, 4.738, 18.117], [5.483, 9.806, 15.928], [8.29, 2.403, 15.337], [9.189, 0.522, 15.856], [8.73, 5.961, 16.441], [4.828, 0.647, 14.911], [10.095, 6.344, 13.724], [3.77, 5.218, 12.11], [0.251, 3.326, 18.554], [10.164, 5.544, 15.442], [5.319, 6.491, 16.344], [5.836, 2.251, 17.956]]}, "structure_after_r2SCAN": {"cell_angstrom": [10.5, 10.5, 29.0], "elements": "O O Si O O O O Si O O O Si O O O Si O Si Si O O O O O O O Si O Si Si O O O Si O O Si O Si O Si O O O O Si O O Si O Si O O O O Si O O Si O O Si Si O O Si Si O Si Si O O O Hf O Hf O Hf Hf Hf Hf Hf O O O O O Hf O O O O O O O Hf O Hf O Hf O Hf O O Hf O Hf O Hf O O O Hf O O O O Hf O O O O O Hf O Hf Hf O O O Hf O Hf O O O O Hf O Hf O O O O O O Sm O O O Ga O O Ga O Sm Ga O Ga O Ga O Ga O", "tags": "01110110011110011111010011011001010100000110011000001100011110110000110111122212122222121112121122212221112212111122212212121121121111112222212111111111111111111111", "positions_angstrom": [[8.967, 6.445, 8.377], [8.649, 6.987, 12.954], [0.92, 2.071, 10.915], [4.988, 6.638, 10.028], [9.405, 0.626, 8.263], [0.203, 4.809, 12.691], [9.2, 4.877, 10.506], [9.169, 3.607, 6.508], [5.308, 5.463, 5.549], [7.28, 6.321, 15.629], [7.267, 9.224, 12.488], [7.462, 7.625, 12.099], [3.65, 7.87, 11.882], [7.286, 8.563, 8.141], [1.901, 3.538, 7.79], [1.043, 8.955, 14.572], [9.013, 0.022, 11.019], [2.053, 4.392, 9.099], [9.845, 10.391, 9.642], [2.857, 9.436, 9.873], [4.008, 9.13, 7.63], [6.034, 3.017, 14.18], [6.119, 5.39, 7.982], [0.86, 5.498, 9.05], [4.451, 10.433, 11.657], [7.875, 1.165, 13.261], [3.455, 10.267, 8.625], [8.209, 3.791, 12.85], [3.211, 9.373, 11.466], [6.698, 5.622, 6.43], [3.082, 10.198, 5.468], [0.708, 0.739, 10.041], [2.336, 0.606, 7.801], [7.697, 0.187, 11.926], [7.866, 4.524, 6.083], [1.966, 2.02, 12.141], [9.377, 0.523, 6.636], [7.292, 7.122, 6.074], [1.704, 3.716, 6.187], [3.676, 7.601, 5.334], [1.979, 0.696, 6.206], [2.033, 9.943, 12.35], [6.039, 6.854, 12.381], [3.804, 6.419, 7.514], [4.608, 0.813, 9.148], [4.719, 2.264, 14.732], [6.68, 0.887, 10.891], [8.884, 2.026, 6.184], [8.414, 7.812, 9.051], [9.402, 3.874, 8.093], [4.685, 5.792, 8.705], [0.396, 0.261, 6.059], [1.732, 3.362, 10.288], [3.477, 2.774, 13.768], [2.661, 4.949, 5.624], [9.754, 5.168, 8.998], [0.123, 4.007, 5.826], [9.986, 2.581, 11.428], [7.617, 2.693, 13.899], [3.62, 4.694, 9.293], [7.772, 7.55, 10.5], [7.172, 8.71, 6.507], [9.507, 4.064, 11.886], [4.737, 2.573, 11.093], [8.358, 9.813, 6.138], [4.127, 9.036, 6.013], [3.829, 6.07, 5.931], [2.122, 2.226, 5.631], [4.606, 6.587, 11.629], [5.091, 1.072, 10.69], [5.762, 9.239, 5.841], [9.736, 8.802, 9.25], [0.522, 4.597, 19.748], [7.726, 3.346, 18.112], [9.546, 2.297, 17.778], [4.118, 9.568, 21.874], [0.616, 5.687, 23.354], [2.365, 1.732, 22.977], [3.998, 8.526, 17.903], [7.613, 4.324, 21.884], [5.909, 6.114, 19.361], [2.366, 6.984, 22.982], [9.356, 5.734, 21.402], [7.618, 8.132, 23.409], [9.354, 0.484, 21.391], [0.616, 8.13, 23.404], [2.305, 7.299, 17.627], [0.615, 4.321, 21.879], [7.505, 9.869, 19.59], [0.869, 1.844, 19.334], [4.049, 7.12, 19.418], [5.869, 8.454, 21.593], [7.497, 9.659, 16.04], [2.365, 5.733, 21.398], [2.355, 9.857, 17.796], [0.66, 8.582, 17.936], [7.613, 2.879, 23.406], [7.615, 9.57, 21.874], [9.362, 3.208, 21.59], [9.314, 6.065, 19.342], [9.365, 8.454, 21.59], [0.614, 9.569, 21.875], [7.61, 0.437, 23.348], [2.027, 4.232, 17.635], [7.654, 8.74, 17.912], [1.039, 2.129, 15.169], [9.361, 1.733, 22.976], [5.864, 3.207, 21.592], [2.463, 0.612, 19.344], [5.867, 5.736, 21.4], [4.153, 9.845, 19.743], [10.695, 10.32, 14.023], [2.036, 0.83, 13.861], [9.209, 4.831, 17.679], [4.117, 0.434, 23.347], [2.367, 3.204, 21.587], [0.616, 2.877, 23.399], [9.491, 0.811, 19.318], [5.863, 0.484, 21.388], [4.116, 8.129, 23.404], [7.725, 4.556, 19.796], [2.366, 8.454, 21.59], [5.95, 7.499, 17.828], [5.867, 6.983, 22.987], [3.911, 2.652, 16.094], [4.441, 3.665, 17.724], [5.864, 1.73, 22.977], [4.708, 8.242, 15.855], [3.952, 1.905, 19.031], [0.608, 0.436, 23.347], [5.8, 0.834, 19.179], [7.688, 1.853, 19.493], [2.331, 5.915, 19.159], [9.44, 10.051, 17.789], [0.596, 9.828, 19.746], [0.593, 7.089, 19.415], [7.612, 5.687, 23.364], [9.364, 6.984, 22.986], [4.112, 2.876, 23.406], [4.116, 4.321, 21.881], [2.363, 0.482, 21.394], [4.079, 4.626, 19.598], [4.116, 5.686, 23.356], [5.507, 10.087, 17.623], [2.456, 9.695, 14.918], [0.27, 8.743, 15.988], [1.912, 4.138, 15.268], [4.183, 5.311, 16.373], [7.651, 7.176, 19.591], [1.036, 7.645, 13.666], [3.457, 3.433, 11.951], [9.235, 7.418, 17.614], [6.179, 4.79, 17.864], [5.69, 9.829, 15.678], [8.292, 2.62, 15.362], [9.43, 0.688, 15.649], [8.938, 6.03, 16.221], [4.922, 0.663, 14.706], [10.253, 6.394, 13.529], [3.839, 5.226, 12.128], [0.507, 3.381, 18.335], [10.402, 5.609, 15.254], [5.552, 6.517, 16.09], [6.038, 2.305, 17.698]]}, "notes_on_the_results": {"known_limit": "Where our DFT code holds a lanthanide's 4f shell in the core, it uses pslibrary's PAW files with an added f projector. That projector was set by agreement with VASP, so a repeat in VASP isn't wholly independent. "}, "run_times": ["melt and quench of 2 cells with the learned potential PET-MAD, 64 runs (164 atoms): 2,119 to 5,181 s each on 4 vCPUs (AMD EPYC, Intel Xeon).", "r²SCAN relaxation in our DFT code, 128 runs (164 atoms): 123 to 855 s each on 16 vCPUs (AMD EPYC, Intel Xeon).", "HSE06 single point in our DFT code, 4 runs (164 atoms): 440 to 937 s each on 16 vCPUs (AMD EPYC, Intel Xeon)."]}